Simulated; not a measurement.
{"formula": "Ba2HgPuS5", "space_group": "Cc", "property": "magnetic ground state among collinear orders", "method": {"name": "r²SCAN+rVV10", "program": "dft", "known_error": "On compounds of Ce, Yb and the actinides in our tests, it told rightly whether a magnet has a net moment or is an antiferromagnet in 29 of 41, and gave moments to 30 of 43 that have no magnetic order."}, "notes": ["The moments are spins alone, and a site's is that within a sphere whose radius is about 0.4 of its atom's shortest bond.", "A label such as S3 counts that element's sites, in the structure's order.", "A partly filled 5f shell has several states in r²SCAN, and a calculation can end in one that is up to 0.1 eV per atom above the lowest, with another gap and another ranking of the magnetic orders. An order of the 5f electrons can distort a crystal far more here than it really does: in our tests it strained a cubic one by 3.5%.", "The moments on plutonium are the spins alone, without the orbital moment, which opposes the spin and is usually as large or larger. The real moments on plutonium, and their order, may be quite different, or they may vanish. With five 5f electrons plutonium's real moment is about 1 μB at most, and with six it is zero, so a larger spin here doesn't mean a larger real moment.", "r²SCAN puts the filled 5f levels of plutonium too high and the empty ones too low, so the real gap may be much wider than r²SCAN's.", "The ground state leaves out spin–orbit coupling, which may narrow its gap."], "caution": "Some of these results are doubtful; see the notes after them.", "structure": {"cell": {"a": 4.16, "b": 17.996, "c": 12.742, "beta": 90.29}, "sites": [["Ba", "4a", 0, 0.1126, 0], ["Ba", "4a", 0.0004, 0.1279, 0.3766], ["Hg", "4a", 0.0371, 0.4623, 0.2381], ["Pu", "4a", 0.004, 0.2063, 0.676], ["S", "4a", 0.0033, 0.2884, 0.0384], ["S", "4a", 0.0064, 0.3046, 0.3158], ["S", "4a", 0.025, 0.0577, 0.6287], ["S", "4a", 0.498, 0.0038, 0.4189], ["S", "4a", 0.4976, 0.1478, 0.1851]], "relaxed_in": "r²SCAN+rVV10", "starting_structure": "a calculated one from the Alexandria database"}, "values": {"magnetic_order": "ferromagnetic", "kind_of_order_is_decided_in_this_method": false, "net_moment_μB_per_formula_unit": 4.0, "magnetisation_T": 0.2, "site_moments_μB": {"Pu": 4.0, "S3": -0.05, "S1": -0.08, "S2": -0.08, "S5": -0.06}, "list_of_orders": [{"order": "parallel spins", "energy_meV_per_magnetic_atom": 0}, {"order": "spins opposed in none of the Pu–Pu pairs at 4.16 Å, half at 6.87 Å and none at 9.24 Å", "energy_meV_per_magnetic_atom": 0.5}, {"order": "spins opposed in none of the Pu–Pu pairs at 4.16 Å, none at 6.87 Å and all at 9.24 Å", "energy_meV_per_magnetic_atom": 0.8}, {"order": "spins opposed in none of the Pu–Pu pairs at 4.16 Å, all at 6.87 Å and none at 9.24 Å", "energy_meV_per_magnetic_atom": 0.9}, {"order": "spins opposed in all of the Pu–Pu pairs at 4.16 Å, all at 6.87 Å and half at 9.24 Å", "energy_meV_per_magnetic_atom": 15.0}]}, "ground_state": {"method": "r²SCAN+rVV10", "program": "dft", "energy_above_hull_meV_per_atom": null}, "notes_on_the_results": {"notes": ["By their coarse meshes of k-points, the list's energies can be several meV off.", "The crystal's relaxation began in space group Cmc2_1 with 18 atoms in the primitive cell, and didn't keep that symmetry.", "The magnetic order is undecided, since the lowest states are too close to rank with confidence. One of them has opposed spins and no net moment, and the values are for another.", "This is the lowest state found from nine collinear starts. The list's distances and energies, per Pu, are from rougher runs with fewer k-points, on the structure relaxed from parallel spins. With the full k-points, and relaxed only where that promised a gain, the best other state lies 0.4 meV per Pu higher. In the rougher runs, an opposed order at +0.8 meV per Pu has a gap in r²SCAN+rVV10 that is 0.05 eV wider than parallel spins'. The list leaves out further states.", "The f electrons can settle in several states here, and a plain start needn't reach the lowest. So after a first relaxation and search of the magnetic orders, the DFT code searched for it, on coarse settings and with no symmetry imposed. The r²SCAN+rVV10 structure and order were then found again, starting from that search's orbitals. A lower state may still exist, as in a larger cell. The starts and orders that this record tells of are the second search's. Each search of the orbitals was also tried with a negligible U, of 10⁻⁶ eV, which can change where it ends. The crystal isn't compared with competing phases, since their orbitals weren't searched in that way. The ground state wasn't run with spin–orbit coupling."]}}